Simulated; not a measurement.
{"formula": "La4BiTeSe2", "space_group": "P2/m", "property": "electric field gradients and quadrupole couplings", "method": {"name": "r²SCAN+rVV10", "program": "dft", "known_error": "In our tests on 74 crystals, 83 quadrupole couplings of various elements lay typically 10% from the measured ones, and within 25% four times in five, though small ones can be far off."}, "notes": ["The gradients are for atoms at rest. Vzz is the tensor's principal value of largest size. A coupling is the size of eQVzz/h, for the isotope's tabulated quadrupole moment Q (Stone, IAEA, INDC(NDS)-0833, 2021, and for Bi arXiv:2503.19488). A site's number counts its element's sites in the structure's order. The gradients are calculated with harder PAW data than usual, which can change the gradients at elements other than Bi by about a tenth.", "Spin–orbit coupling is left out, which can move the gradients at and beside Bi and Te. In our tests it moved some heavy elements' by next to nothing, and Bi's in Bi₂Se₃ by over half."], "caution": "Some of these results are doubtful; see the notes after them.", "structure": {"cell": {"a": 7.707, "b": 4.451, "c": 7.77, "beta": 109.27}, "sites": [["La", "2m", 0.2413, 0, 0.7264], ["La", "2n", 0.2572, 0.5, 0.2728], ["Bi", "1a", 0, 0, 0], ["Te", "1e", 0.5, 0.5, 0], ["Se", "1f", 0, 0.5, 0.5], ["Se", "1g", 0.5, 0, 0.5]], "relaxed_in": "r²SCAN+rVV10", "starting_structure": "a calculated one from the Alexandria database"}, "values": {"sites": {"La1": {"Vzz_1e21_V_per_m2": -2.4, "asymmetry": 0.27, "isotope": "139La", "quadrupole_coupling_size_MHz": 12.0, "highest_NQR_line_MHz": 2.54}, "La2": {"Vzz_1e21_V_per_m2": 2.26, "asymmetry": 0.28, "isotope": "139La", "quadrupole_coupling_size_MHz": 11.2, "highest_NQR_line_MHz": 2.39}, "Bi": {"Vzz_1e21_V_per_m2": 1.93, "asymmetry": 0.21, "Vzz_axis": "at 50° to its shortest bond (to La)", "isotope": "209Bi", "quadrupole_coupling_size_MHz": 19.7, "highest_NQR_line_MHz": 3.27}, "Te": {"Vzz_1e21_V_per_m2": 2.59, "asymmetry": 0.83}, "Se1": {"Vzz_1e21_V_per_m2": -1.5, "asymmetry": 0.27}, "Se2": {"Vzz_1e21_V_per_m2": -1.21, "asymmetry": 0.11}}}, "ground_state": {"method": "r²SCAN+rVV10", "program": "dft", "energy_above_hull_meV_per_atom": 20, "magnetic_order": "none"}, "notes_on_the_results": {"notes": ["At Bi, a coarser mesh of k-points changes the gradient by 10%.", "By Löwdin's projections, Bi's p orbital along the axis of Vzz holds 1.28 electrons, and the two across it 1.28 each on average. These counts move charge from anions to cations, so they compare only between sites with like neighbours, and to about 0.03 electron. In our tests an imbalance of under 0.2 electron followed the gradient poorly.", "At La1, La2, Te, Se1 and Se2, a coarser mesh of k-points may change the gradient by up to a quarter, or by 0.04 × 10²¹ V/m² where it is small.", "Where the asymmetry is near 1, Vzz's sign and axis say little."]}, "run_times": {"this_property": ["r²SCAN+rVV10 single point with electric field gradients, 2 runs (8 atoms, 800 eV cutoff): 97 s (686 k-points) and 1.8 min (1,458 k-points) on 16 vCPUs (AMD EPYC).", "r²SCAN+rVV10 single point (8 atoms, 336 k-points): 18 s on 16 vCPUs (AMD EPYC).", "Together these used 60 vCPU-minutes."]}}